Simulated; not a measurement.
{"formula": "FeSbTe", "space_group": "P2/m", "property": "band gap", "method": {"name": "HSE06, without phonons or spin–orbit coupling", "program": "dft", "known_error": "In our tests HSE06 left no gap in two magnets that are measured to have one of about 1 eV or more."}, "notes": ["The calculation keeps the crystal's symmetry, so it could miss a gap that needs orbitals or charges to order, or atoms to pair.", "The remaining notes are on the crystal's structure and ground state.", "r²SCAN can give a metal moments that are too large, or that the real one lacks, and can choose the wrong order."], "caution": "Some of these results are doubtful; see the notes after them.", "structure": {"cell": {"a": 5.499, "b": 3.73, "c": 6.461, "beta": 90.91}, "sites": [["Fe", "1a", 0, 0, 0], ["Fe", "1h", 0.5, 0.5, 0.5], ["Sb", "2m", 0.2042, 0, 0.6392], ["Te", "2n", 0.2904, 0.5, 0.1475]], "relaxed_in": "r²SCAN", "starting_structure": "a calculated one from the Materials Project"}, "values": {"band_gap_eV": 0.0}, "ground_state": {"method": "r²SCAN", "program": "dft", "energy_above_hull_meV_per_atom": 106, "band_gap_eV": 0.0, "band_gap_with_spin_orbit_eV": 0.0, "magnetic_order": "ferrimagnetic"}, "notes_on_the_results": {"notes": ["Neither spin has a gap at the Fermi level in HSE06.", "HSE06's state is the lower of two that were found with the d or f orbitals filled differently, by 4 meV per atom.", "The remaining notes are on the crystal's structure and ground state.", "Another structure of this formula, one from the Materials Project in space group P2_1/c, lies 23 meV per atom below the crystal."]}, "run_times": {"this_property": ["HSE06 single point with band energies, 2 runs (6 atoms, 120 k-points, bands at 8 k-points, spin-polarised): 1.9 to 2.5 min each on 16 vCPUs (Intel Xeon).", "PBEsol+U single point, 2 runs (6 atoms, 18 k-points, spin-polarised): 8 to 9 s each on 4 vCPUs (Intel Xeon).", "PBEsol+U search for the lowest filling of the orbitals (6 atoms, 18 k-points, spin-polarised, light settings): 51 s on 4 vCPUs (Intel Xeon).", "Together these used 74 vCPU-minutes."]}}